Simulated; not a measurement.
{"formula": "Y2S3", "space_group": "P2_1/m", "property": "infrared spectrum", "method": {"name": "r²SCAN, from the harmonic vibrations at Γ and the Born charges", "program": "dft", "known_error": "In our tests of r²SCAN on 200 measured infrared and Raman lines of 41 crystals, half of the frequencies were within 1.6% and nine in ten within 7%, soft ones worst, but no intensity was compared with a measurement."}, "notes": ["By symmetry, the optical modes are 30Ag + 15Bg, seen in Raman spectra alone; and 14Au + 28Bu, seen in infrared spectra alone.", "Only a few kinds of bond are examined in naming a mode's motion, so it may also stretch others.", "The lines are at their harmonic, transverse frequencies. Stability away from Γ wasn't calculated. Intensities are areas, averaged over directions and for a mole of the formula as it's written. A relative one has the largest as 100, and is null where symmetry forbids the line. Brackets give the direction of the field that is absorbed. Only the main shares of the kinetic energy are given.", "The remaining notes are on the crystal's structure and ground state.", "A real form can lie above another if it is made at high pressure or temperature. DFT can also misrank two forms, as r²SCAN puts rutile above anatase, and hcp Co above bcc.", "The gap in r²SCAN is typically 20 to 30% too narrow, by our tests."], "caution": "The crystal's structure or ground state is in some doubt; see the notes after the results.", "values": {"infrared_active_lines": 42, "strongest_line_cm-1": 218, "its_intensity_km_per_mol": 548, "total_intensity_km_per_mol": 2761, "highest_polar_longitudinal_frequency_cm-1": 365, "lines": [{"frequency_cm-1": 51, "symmetry": "Au (∥ b)", "relative_intensity": 0, "raman_active": false, "kinetic_energy": "Y 70%, S 30%"}, {"frequency_cm-1": 51, "symmetry": "Bu (⊥ b)", "relative_intensity": 0, "raman_active": false, "kinetic_energy": "Y 67%, S 33%"}, {"frequency_cm-1": 55, "symmetry": "Ag", "relative_intensity": null, "raman_active": true, "kinetic_energy": "Y 71%, S 29%"}, {"frequency_cm-1": 55, "symmetry": "Bg", "relative_intensity": null, "raman_active": true, "kinetic_energy": "Y 74%, S 26%"}, {"frequency_cm-1": 66, "symmetry": "Au (∥ b)", "relative_intensity": 0, "raman_active": false, "kinetic_energy": "Y 75%, S 25%"}, {"frequency_cm-1": 69, "symmetry": "Au (∥ b)", "relative_intensity": 0, "raman_active": false, "kinetic_energy": "Y 77%, S 23%"}, {"frequency_cm-1": 73, "symmetry": "Bg", "relative_intensity": null, "raman_active": true, "kinetic_energy": "Y 78%, S 22%"}, {"frequency_cm-1": 73, "symmetry": "Bu (⊥ b)", "relative_intensity": 1, "raman_active": false, "kinetic_energy": "Y 71%, S 29%"}, {"frequency_cm-1": 80, "symmetry": "Bu (⊥ b)", "relative_intensity": 1, "raman_active": false, "kinetic_energy": "Y 70%, S 30%"}, {"frequency_cm-1": 82, "symmetry": "Au (∥ b)", "relative_intensity": 0, "raman_active": false, "kinetic_energy": "Y 81%, S 19%"}, {"frequency_cm-1": 84, "symmetry": "Ag", "relative_intensity": null, "raman_active": true, "kinetic_energy": "Y 76%, S 24%"}, {"frequency_cm-1": 88, "symmetry": "Bg", "relative_intensity": null, "raman_active": true, "kinetic_energy": "Y 84%, S 16%"}, {"frequency_cm-1": 90, "symmetry": "Bg", "relative_intensity": null, "raman_active": true, "kinetic_energy": "Y 85%, S 15%"}, {"frequency_cm-1": 92, "symmetry": "Bu (⊥ b)", "relative_intensity": 0, "raman_active": false, "kinetic_energy": "Y 77%, S 23%"}, {"frequency_cm-1": 93, "symmetry": "Au (∥ b)", "relative_intensity": 0, "raman_active": false, "kinetic_energy": "Y 81%, S 19%"}, {"frequency_cm-1": 93, "symmetry": "Bg", "relative_intensity": null, "raman_active": true, "kinetic_energy": "Y 87%"}, {"frequency_cm-1": 95, "symmetry": "Ag", "relative_intensity": null, "raman_active": true, "kinetic_energy": "Y 79%, S 21%"}, {"frequency_cm-1": 101, "symmetry": "Bg", "relative_intensity": null, "raman_active": true, "kinetic_energy": "Y 85%"}, {"frequency_cm-1": 103, "symmetry": "Bu (⊥ b)", "relative_intensity": 1, "raman_active": false, "kinetic_energy": "Y 77%, S 23%"}, {"frequency_cm-1": 105, "symmetry": "Ag", "relative_intensity": null, "raman_active": true, "kinetic_energy": "Y 82%, S 18%"}, {"frequency_cm-1": 108, "symmetry": "Ag", "relative_intensity": null, "raman_active": true, "kinetic_energy": "Y 78%, S 22%"}, {"frequency_cm-1": 112, "symmetry": "Ag", "relative_intensity": null, "raman_active": true, "kinetic_energy": "Y 74%, S 26%"}, {"frequency_cm-1": 123, "symmetry": "Ag", "relative_intensity": null, "raman_active": true, "kinetic_energy": "Y 81%, S 19%"}, {"frequency_cm-1": 126, "symmetry": "Bu (⊥ b)", "relative_intensity": 2, "raman_active": false, "kinetic_energy": "Y 80%, S 20%"}, {"frequency_cm-1": 141, "symmetry": "Ag", "relative_intensity": null, "raman_active": true, "kinetic_energy": "Y 60%, S 40%"}, {"frequency_cm-1": 147, "symmetry": "Bu (⊥ b)", "relative_intensity": 11, "raman_active": false, "kinetic_energy": "S 55%, Y 45%"}, {"frequency_cm-1": 151, "symmetry": "Ag", "relative_intensity": null, "raman_active": true, "kinetic_energy": "Y 57%, S 43%"}, {"frequency_cm-1": 153, "symmetry": "Bu (⊥ b)", "relative_intensity": 5, "raman_active": false, "kinetic_energy": "Y 74%, S 26%"}, {"frequency_cm-1": 162, "symmetry": "Ag", "relative_intensity": null, "raman_active": true, "kinetic_energy": "S 55%, Y 45%"}, {"frequency_cm-1": 166, "symmetry": "Ag", "relative_intensity": null, "raman_active": true, "kinetic_energy": "Y 64%, S 36%"}, {"frequency_cm-1": 169, "symmetry": "Bu (⊥ b)", "relative_intensity": 0, "raman_active": false, "kinetic_energy": "Y 71%, S 29%"}, {"frequency_cm-1": 171, "symmetry": "Bu (⊥ b)", "relative_intensity": 2, "raman_active": false, "kinetic_energy": "Y 62%, S 38%"}, {"frequency_cm-1": 176, "symmetry": "Bu (⊥ b)", "relative_intensity": 14, "raman_active": false, "kinetic_energy": "S 78%, Y 22%"}, {"frequency_cm-1": 179, "symmetry": "Ag", "relative_intensity": null, "raman_active": true, "kinetic_energy": "Y 63%, S 37%"}, {"frequency_cm-1": 182, "symmetry": "Ag", "relative_intensity": null, "raman_active": true, "kinetic_energy": "S 57%, Y 43%"}, {"frequency_cm-1": 186, "symmetry": "Bu (⊥ b)", "relative_intensity": 16, "raman_active": false, "kinetic_energy": "Y 54%, S 46%"}, {"frequency_cm-1": 188, "symmetry": "Au (∥ b)", "relative_intensity": 69, "raman_active": false, "kinetic_energy": "S 79%, Y 21%", "motion": "stretches Y–S"}, {"frequency_cm-1": 190, "symmetry": "Bg", "relative_intensity": null, "raman_active": true, "kinetic_energy": "S 92%", "motion": "stretches Y–S"}, {"frequency_cm-1": 194, "symmetry": "Ag", "relative_intensity": null, "raman_active": true, "kinetic_energy": "S 64%, Y 36%"}, {"frequency_cm-1": 198, "symmetry": "Ag", "relative_intensity": null, "raman_active": true, "kinetic_energy": "S 60%, Y 40%"}, {"frequency_cm-1": 198, "symmetry": "Bu (⊥ b)", "relative_intensity": 23, "raman_active": false, "kinetic_energy": "S 66%, Y 34%", "motion": "stretches Y–S"}, {"frequency_cm-1": 202, "symmetry": "Au (∥ b)", "relative_intensity": 9, "raman_active": false, "kinetic_energy": "S 85%", "motion": "stretches Y–S"}, {"frequency_cm-1": 210, "symmetry": "Au (∥ b)", "relative_intensity": 47, "raman_active": false, "kinetic_energy": "S 81%, Y 19%", "motion": "stretches Y–S"}, {"frequency_cm-1": 212, "symmetry": "Bg", "relative_intensity": null, "raman_active": true, "kinetic_energy": "S 87%", "motion": "stretches Y–S"}, {"frequency_cm-1": 214, "symmetry": "Bu (⊥ b)", "relative_intensity": 3, "raman_active": false, "kinetic_energy": "S 66%, Y 34%", "motion": "stretches Y–S"}, {"frequency_cm-1": 214, "symmetry": "Ag", "relative_intensity": null, "raman_active": true, "kinetic_energy": "S 55%, Y 45%", "motion": "stretches Y–S"}, {"frequency_cm-1": 216, "symmetry": "Ag", "relative_intensity": null, "raman_active": true, "kinetic_energy": "S 73%, Y 27%"}, {"frequency_cm-1": 216, "symmetry": "Au (∥ b)", "relative_intensity": 16, "raman_active": false, "kinetic_energy": "S 71%, Y 29%", "motion": "stretches Y–S"}, {"frequency_cm-1": 218, "symmetry": "Bu (⊥ b)", "relative_intensity": 100, "raman_active": false, "kinetic_energy": "S 64%, Y 36%", "motion": "stretches Y–S"}, {"frequency_cm-1": 220, "symmetry": "Bu (⊥ b)", "relative_intensity": 16, "raman_active": false, "kinetic_energy": "S 82%, Y 18%", "motion": "stretches Y–S"}, {"frequency_cm-1": 220, "symmetry": "Bg", "relative_intensity": null, "raman_active": true, "kinetic_energy": "S 84%, Y 16%", "motion": "stretches Y–S"}, {"frequency_cm-1": 222, "symmetry": "Au (∥ b)", "relative_intensity": 17, "raman_active": false, "kinetic_energy": "S 83%, Y 17%", "motion": "stretches Y–S"}, {"frequency_cm-1": 225, "symmetry": "Ag", "relative_intensity": null, "raman_active": true, "kinetic_energy": "S 66%, Y 34%", "motion": "stretches Y–S"}, {"frequency_cm-1": 227, "symmetry": "Au (∥ b)", "relative_intensity": 1, "raman_active": false, "kinetic_energy": "S 90%", "motion": "stretches Y–S"}, {"frequency_cm-1": 230, "symmetry": "Bg", "relative_intensity": null, "raman_active": true, "kinetic_energy": "S 87%", "motion": "stretches Y–S"}, {"frequency_cm-1": 232, "symmetry": "Bu (⊥ b)", "relative_intensity": 20, "raman_active": false, "kinetic_energy": "S 84%, Y 16%", "motion": "stretches Y–S"}, {"frequency_cm-1": 233, "symmetry": "Bg", "relative_intensity": null, "raman_active": true, "kinetic_energy": "S 87%", "motion": "stretches Y–S"}, {"frequency_cm-1": 233, "symmetry": "Au (∥ b)", "relative_intensity": 0, "raman_active": false, "kinetic_energy": "S 90%", "motion": "stretches Y–S"}, {"frequency_cm-1": 237, "symmetry": "Au (∥ b)", "relative_intensity": 11, "raman_active": false, "kinetic_energy": "S 82%, Y 18%", "motion": "stretches Y–S"}, {"frequency_cm-1": 237, "symmetry": "Bu (⊥ b)", "relative_intensity": 11, "raman_active": false, "kinetic_energy": "S 85%, Y 15%", "motion": "stretches Y–S"}, {"frequency_cm-1": 240, "symmetry": "Ag", "relative_intensity": null, "raman_active": true, "kinetic_energy": "S 83%, Y 17%"}, {"frequency_cm-1": 241, "symmetry": "Bg", "relative_intensity": null, "raman_active": true, "kinetic_energy": "S 90%", "motion": "stretches Y–S"}, {"frequency_cm-1": 243, "symmetry": "Bg", "relative_intensity": null, "raman_active": true, "kinetic_energy": "S 88%", "motion": "stretches Y–S"}, {"frequency_cm-1": 246, "symmetry": "Bu (⊥ b)", "relative_intensity": 24, "raman_active": false, "kinetic_energy": "S 81%, Y 19%", "motion": "stretches Y–S"}, {"frequency_cm-1": 252, "symmetry": "Ag", "relative_intensity": null, "raman_active": true, "kinetic_energy": "S 87%", "motion": "stretches Y–S"}, {"frequency_cm-1": 254, "symmetry": "Au (∥ b)", "relative_intensity": 7, "raman_active": false, "kinetic_energy": "S 88%", "motion": "stretches Y–S"}, {"frequency_cm-1": 255, "symmetry": "Bg", "relative_intensity": null, "raman_active": true, "kinetic_energy": "S 87%", "motion": "stretches Y–S"}, {"frequency_cm-1": 257, "symmetry": "Bg", "relative_intensity": null, "raman_active": true, "kinetic_energy": "S 90%", "motion": "stretches Y–S"}, {"frequency_cm-1": 261, "symmetry": "Ag", "relative_intensity": null, "raman_active": true, "kinetic_energy": "S 90%", "motion": "stretches Y–S"}, {"frequency_cm-1": 264, "symmetry": "Ag", "relative_intensity": null, "raman_active": true, "kinetic_energy": "S 89%", "motion": "stretches Y–S"}, {"frequency_cm-1": 267, "symmetry": "Bu (⊥ b)", "relative_intensity": 16, "raman_active": false, "kinetic_energy": "S 81%, Y 19%", "motion": "stretches Y–S"}, {"frequency_cm-1": 271, "symmetry": "Bu (⊥ b)", "relative_intensity": 19, "raman_active": false, "kinetic_energy": "S 85%, Y 15%", "motion": "stretches Y–S"}, {"frequency_cm-1": 281, "symmetry": "Bu (⊥ b)", "relative_intensity": 8, "raman_active": false, "kinetic_energy": "S 88%", "motion": "stretches Y–S"}, {"frequency_cm-1": 282, "symmetry": "Ag", "relative_intensity": null, "raman_active": true, "kinetic_energy": "S 89%", "motion": "stretches Y–S"}, {"frequency_cm-1": 289, "symmetry": "Ag", "relative_intensity": null, "raman_active": true, "kinetic_energy": "S 88%", "motion": "stretches Y–S"}, {"frequency_cm-1": 298, "symmetry": "Ag", "relative_intensity": null, "raman_active": true, "kinetic_energy": "S 91%", "motion": "stretches Y–S"}, {"frequency_cm-1": 298, "symmetry": "Bu (⊥ b)", "relative_intensity": 4, "raman_active": false, "kinetic_energy": "S 85%, Y 15%", "motion": "stretches Y–S"}, {"frequency_cm-1": 304, "symmetry": "Bu (⊥ b)", "relative_intensity": 6, "raman_active": false, "kinetic_energy": "S 89%", "motion": "stretches Y–S"}, {"frequency_cm-1": 310, "symmetry": "Ag", "relative_intensity": null, "raman_active": true, "kinetic_energy": "S 91%", "motion": "stretches Y–S"}, {"frequency_cm-1": 321, "symmetry": "Ag", "relative_intensity": null, "raman_active": true, "kinetic_energy": "S 85%", "motion": "stretches Y–S"}, {"frequency_cm-1": 324, "symmetry": "Bu (⊥ b)", "relative_intensity": 10, "raman_active": false, "kinetic_energy": "S 84%, Y 16%", "motion": "stretches Y–S"}, {"frequency_cm-1": 326, "symmetry": "Bu (⊥ b)", "relative_intensity": 1, "raman_active": false, "kinetic_energy": "S 87%", "motion": "stretches Y–S"}, {"frequency_cm-1": 329, "symmetry": "Ag", "relative_intensity": null, "raman_active": true, "kinetic_energy": "S 82%, Y 18%", "motion": "stretches Y–S"}, {"frequency_cm-1": 330, "symmetry": "Ag", "relative_intensity": null, "raman_active": true, "kinetic_energy": "S 93%", "motion": "stretches Y–S"}, {"frequency_cm-1": 332, "symmetry": "Bu (⊥ b)", "relative_intensity": 5, "raman_active": false, "kinetic_energy": "S 92%", "motion": "stretches Y–S"}, {"frequency_cm-1": 353, "symmetry": "Bu (⊥ b)", "relative_intensity": 2, "raman_active": false, "kinetic_energy": "S 82%, Y 18%", "motion": "stretches Y–S"}, {"frequency_cm-1": 363, "symmetry": "Ag", "relative_intensity": null, "raman_active": true, "kinetic_energy": "S 86%", "motion": "stretches Y–S"}]}, "structure": {"cell": {"a": 10.201, "b": 4.033, "c": 17.646, "beta": 98.63}, "sites": [["Y", "2e", 0.013, 0.25, 0.101], ["Y", "2e", 0.3112, 0.25, 0.4798], ["Y", "2e", 0.3126, 0.25, 0.7796], ["Y", "2e", 0.3757, 0.25, 0.0699], ["Y", "2e", 0.6702, 0.25, 0.7185], ["Y", "2e", 0.9513, 0.25, 0.3852], ["S", "2e", 0.1323, 0.25, 0.9687], ["S", "2e", 0.1816, 0.25, 0.3184], ["S", "2e", 0.2306, 0.25, 0.6273], ["S", "2e", 0.4484, 0.25, 0.9248], ["S", "2e", 0.4928, 0.25, 0.2319], ["S", "2e", 0.5491, 0.25, 0.5757], ["S", "2e", 0.7897, 0.25, 0.8687], ["S", "2e", 0.8619, 0.25, 0.2177], ["S", "2e", 0.8844, 0.25, 0.5327]], "relaxed_in": "r²SCAN", "starting_structure": "a measured one from the Crystallography Open Database"}, "ground_state": {"method": "r²SCAN", "program": "dft", "energy_above_hull_meV_per_atom": 9, "magnetic_order": "none"}, "notes_on_the_results": {"notes": ["The Born charges, as means over directions and each element's atoms, are 3.79 for Y and −2.53 for S. A line's dipole needn't follow from the mean Born charges, since their principal values run from 3.02 to 4.65 for Y and from −3.23 to −1.92 for S.", "The remaining notes are on the crystal's structure and ground state.", "The crystal lies 9 meV per atom above another structure of this formula, one built by analogy with a form of Tm₂S₃, in space group Ia-3."]}, "run_times": {"this_property": ["r²SCAN DFPT Γ-point phonons, permittivity and Born charges with their ground state (30 atoms, 24 k-points, further k-points of its own for the field's response): 3.7 min on 16 vCPUs (Intel Xeon)."]}}